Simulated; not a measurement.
{"formula": "EuPtAs", "space_group": "I4_1md", "property": "surface energy and work function", "of": {"face": "(1 0 1)", "terminations": ["Eu, with Pt at 0.68 Å beneath it as cut", "Eu, with As at 0.68 Å beneath it as cut"]}, "method": {"name": "r²SCAN on a slab", "program": "dft", "known_error": "In our r²SCAN tests on four faces of Fe and Ni, work functions were 0.25 to 1.0 eV too low, and Fe's mean surface energy matched measurement; other magnets' are untested."}, "notes": ["The slab was started in the crystal's magnetic order, and no other was tried at the face.", "The surface stress is rough: in our test on one face of a metal, it went from 0.8 to 1.9 N/m with the mesh and the thickness.", "The moments are sizes, for each element's outermost atoms, however deep those lie. Each is within a sphere whose radius is about 0.4 of its atom's shortest bond, so a change in that bond at the face changes the value by that alone.", "The cut breaks 15.2 Eu–As (3.22 to 3.29 Å), 15.2 Eu–Pt (3.23 to 3.27 Å) and 3.0 Pt–As (2.46 Å) bonds per nm², for the two new faces together.", "The slab's two sides differ, so its energy and stress are their means, and any pair of numbers is in the order of the terminations.", "The slab is bare and stoichiometric. A learned potential (PET-OMat) chose its cut and starting positions, from which r²SCAN relaxed it, with its middle held. A reconstruction may have been missed, and no other thickness was tried.", "The values leave out spin–orbit coupling.", "The remaining notes are on the crystal's structure and ground state.", "r²SCAN can make the volume of a compound of divalent Eu 5% too small. It also binds trivalent Eu too weakly, by about 0.6 eV for each Eu atom beyond its usual error, in our test against measurement.", "r²SCAN puts europium's filled 4f states too high, which often closes a gap.", "r²SCAN can choose the wrong magnetic order in a metal."], "caution": "The crystal's structure or ground state is in some doubt; see the notes after the results.", "values": {"mean_surface_energy_J_per_m2": 1.06, "work_function_eV": [2.94, 2.8], "mean_tensile_surface_stress_averaged_over_directions_N_per_m": 0.7, "outer_atoms_move_out_from_slab_middle_A": [{"Eu": -0.27}, {"Eu": -0.24}], "moment_within_spheres_of_topmost_atoms_μB": [{"Eu": 6.81}, {"Eu": 6.8}], "their_moment_within_spheres_in_the_crystal_μB": [{"Eu": 6.74}, {"Eu": 6.74}]}, "structure": {"cell": {"a": 4.215, "c": 14.988}, "sites": [["Eu", "4a", 0, 0, 0], ["Pt", "4a", 0, 0, 0.4166], ["As", "4a", 0, 0, 0.5817]], "relaxed_in": "r²SCAN", "starting_structure": "a calculated one from the Materials Project", "slab": {"atoms": 48, "thickness_A": 16.2, "surface_cell": {"a": 8.06, "b": 8.43, "gamma": 105.1}}}, "ground_state": {"method": "r²SCAN", "program": "dft", "energy_above_hull_meV_per_atom": 0, "magnetic_order": "antiferromagnetic", "kind_of_order_is_decided_in_this_method": false}, "notes_on_the_results": {"notes": ["The remaining notes are on the crystal's structure and ground state.", "The magnetic order is undecided, since the lowest states are too close to rank with confidence.", "Spin–orbit coupling takes the ground state's density of states at the Fermi level from 0.73 to 1.20 per eV per atom. So large a change may come from a sharp peak, and is then unreliable."]}, "run_times": {"this_property": ["The learned potential PET-OMat, first guess at the structure, which DFT may not use (24 atoms): 10 s on 4 vCPUs (AMD EPYC).", "The learned potential PET-OMat, screening and relaxations of candidate slabs, 3 runs (at most 96 atoms): from 58 s (1 face) to 2.7 min (10 faces) on 16 vCPUs, summing to 4.8 min.", "r²SCAN relaxation in a fixed cell, 5 runs (48 atoms, spin-polarised, cell with vacuum): from 2.2 min (25 k-points, 4 steps) to 15 min (25 k-points, 6 steps) on 16 vCPUs, summing to 38 min.", "r²SCAN single point, 8 runs (spin-polarised): from 2.4 min (24 atoms, 441 k-points) to 13 min (48 atoms, 49 k-points, cell with vacuum) on 16 vCPUs, summing to 59 min.", "Together these used 27 vCPU-hours.", "These runs were for 5 cuts of its faces together."]}}